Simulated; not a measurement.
{"formula": "Cu2CdSiSeS3", "space_group": "Cm", "property": "piezoelectric response", "method": {"name": "r²SCAN, from the Berry phases and stresses of strained cells, the Born charges and the vibrations at Γ, at 0 K", "program": "dft", "known_error": "In our tests of r²SCAN on three crystals like wurtzite, d₃₃ was 2 to 20% from the measured one, and a soft crystal's coefficients, or those whose electrons' and atoms' parts largely cancel, can be much further off."}, "notes": ["The coefficients are the independent ones of one domain, in Voigt's notation, with x along a and y in the plane of a and b. e is for a held strain, and d for a free crystal.", "The remaining notes are on the crystal's structure and ground state.", "r²SCAN puts Cu's and Ag's filled d levels too high, so such a compound's gap is typically 0.6 to 1.1 eV too narrow, and can close."], "values": {"largest_longitudinal_e_C_per_m2": 0.33, "largest_longitudinal_d_pC_per_N": 3.9, "largest_shear_d_pC_per_N": 7.8, "size_of_hydrostatic_d_pC_per_N": 0.6, "largest_longitudinal_g_mV_m_per_N": 44.5, "largest_thickness_coupling_k2_percent": 0.9, "largest_shear_thickness_coupling_k2_percent": 2.5, "largest_clamped_film_e31f_C_per_m2": 0.3, "largest_harvesting_figure_GPa": 1.0, "e_C_per_m2": {"e11": 0.0, "e12": -0.02, "e13": -0.02, "e15": 0.3, "e24": -0.27, "e26": -0.01, "e31": 0.19, "e32": -0.13, "e33": 0.08, "e35": -0.01}, "d_pC_per_N": {"d11": 0.2, "d12": -0.1, "d13": -0.3, "d15": 7.8, "d24": -6.7, "d26": -0.9, "d31": 1.6, "d32": -2.3, "d33": 1.4, "d35": -0.1}, "elastic_constants_GPa": {"C11": 134, "C12": 45.7, "C13": 62.6, "C22": 127, "C23": 65.5, "C33": 95.1, "C44": 40.3, "C55": 39.2, "C66": 18.7, "C15": -0.8, "C25": 0.1, "C35": -0.3, "C46": -0.4}}, "structure": {"cell": {"a": 7.823, "b": 7.805, "c": 6.473, "beta": 126.49}, "sites": [["Cu", "4b", 0, 0.2357, 0], ["Cd", "2a", 0.4908, 0, 0.4784], ["Si", "2a", 0.9813, 0, 0.4806], ["Se", "2a", 0.3443, 0, 0.7537], ["S", "2a", 0.8945, 0, 0.7394], ["S", "4b", 0.3595, 0.2823, 0.2265]], "relaxed_in": "r²SCAN", "starting_structure": "a calculated one from the Open Quantum Materials Database"}, "ground_state": {"method": "r²SCAN", "program": "dft", "energy_above_hull_meV_per_atom": 14, "magnetic_order": "none"}, "notes_on_the_results": {"notes": ["The longitudinal e is largest in size along (x, y, z) = (−0.79, 0.00, 0.62), at +0.33 C/m². Of that, −0.64 comes from the electrons with the atoms held, and +0.97 from the atoms' shifts.", "A plate's most nearly longitudinal thickness vibration has a coupling k² of up to 0.9%, with the plate's normal along (x, y, z) = (−0.75, 0.00, 0.66). Along it, the static permittivity with the cell held is 9.8, and the stiffness against stretching is 131 GPa. A shear thickness vibration's k² is up to 2.5%, with the normal along a. Its motion is along (x, y, z) = (0.01, 0.00, 1.00), with an e of 0.30 C/m² in size and a stiffness at zero field of 39.2 GPa. The static permittivity along that normal is 10.3.", "In a film that its substrate holds in the plane, the transverse coefficient e₃₁,f, which is the charge on its faces for a stretch in the plane, is up to 0.30 C/m² in size, with the film's normal along (x, y, z) = (0.00, 0.80, 0.61). With that normal, e₃₁,f is +0.30 C/m² for a stretch along (x, y, z) = (0.10, −0.60, 0.79), against +0.21 for one across that. Of the +0.30, −0.60 comes from the electrons with the atoms held, and +0.90 from the atoms' shifts. The harvesting figure e₃₁,f²/ε is up to 1.0 GPa, with the normal along (x, y, z) = (0.00, 0.79, 0.61), where the film's relative permittivity is 9.9.", "In size, the largest longitudinal d is 3.9 pC/N, along (x, y, z) = (−0.77, 0.00, 0.64). The largest voltage coefficient g of a plate with electrodes on its faces, which is d over the free crystal's permittivity, both along its normal, is 44.5 mV m/N, along (x, y, z) = (−0.75, 0.00, 0.67). The largest shear coefficient of any cut is 7.8 pC/N in size, with the field along (x, y, z) = (−1.00, 0.00, 0.03), and the shear in a plane that contains the field. The hydrostatic coefficient, which is the polarisation that an equal pressure on all sides gives, is 0.6 pC/N in size."]}, "run_times": {"this_property": ["r²SCAN DFPT Γ-point phonons, permittivity and Born charges with their ground state (8 atoms, 128 k-points, further k-points of its own for the field's response): 3.9 min on 16 vCPUs (Intel Xeon).", "r²SCAN single point with Berry-phase polarisation, 9 runs (8 atoms, 180 k-points): 47 to 77 s each on 4 vCPUs (AMD EPYC), summing to 8.8 min.", "Together these used 97 vCPU-minutes."]}}